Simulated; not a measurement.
{"formula": "NiPd3Se8", "space_group": "C2/m", "property": "relaxed structure and formation energy", "method": {"name": "r²SCAN+rVV10", "program": "dft", "known_error": "On layered crystals in our tests, it missed measured formation enthalpies by 0.08 eV per atom and volumes by 1.9% on average. Its competing phases and elements may have used any of our builds. Put on one zero, their energies agreed within 0.13 meV per atom in nine of ten, but about one magnetic run in fifty ended in another state."}, "notes": ["A learned potential took the relaxation's first steps, and DFT finished it. No distortion of lower symmetry was looked for, except any that an order of spins or orbitals brings, so the crystal may be unstable against one.", "The hull is built from a list of measured and predicted phases of these elements, in the same method. Most of those were relaxed by a learned potential and then loosely by DFT, which in a few left the potential's cell as it was.", "In our tests the cohesive energies of 22 transition metals missed by 0.4 eV per atom on average, and a compound carries its elements' errors in proportion.", "The states at the Fermi level are averaged over about 0.1 eV.", "A label such as Pd1 counts that element's sites, in the structure's order.", "Our list of phases has no other structure of this formula, so none was compared."], "structure": {"cell": {"a": 9.824, "b": 7.406, "c": 8.073, "beta": 127.48}, "sites": [["Ni", "2a", 0, 0, 0], ["Pd", "2b", 0, 0.5, 0], ["Pd", "4f", 0.25, 0.25, 0.5], ["Se", "4i", 0.1994, 0, 0.6671], ["Se", "4i", 0.2886, 0, 0.3199], ["Se", "8j", 0.049, 0.2399, 0.8406]], "relaxed_in": "r²SCAN+rVV10", "before_relaxation": {"source": "a calculated one from the Alexandria database", "space_group": "C2/m", "cell": {"a": 9.808, "b": 7.524, "c": 8.128, "beta": 126.72}, "sites": [["Ni", "2a", 0, 0, 0], ["Pd", "2b", 0, 0.5, 0], ["Pd", "4f", 0.25, 0.25, 0.5], ["Se", "4i", 0.2002, 0, 0.669], ["Se", "4i", 0.2863, 0, 0.3166], ["Se", "8j", 0.0483, 0.2398, 0.839]]}}, "values": {"formation_energy_eV_per_atom": -0.322, "energy_above_hull_meV_per_atom": 7, "cohesive_energy_eV_per_atom": 3.64, "band_gap_eV": 0.0, "states_at_fermi_level_per_eV_per_atom": 0.4, "unenhanced_sommerfeld_coefficient_mJ_per_K2_per_mol_of_atoms": 0.93, "density_g_per_cm3": 7.19, "volume_Å3_per_atom": 19.42, "magnetic_order": "none", "dimensions_of_bonding": 2, "is_polar": false, "nearest_neighbours_Å": {"Ni–Se": 2.41, "Pd–Se": 2.51}, "neighbours": {"Ni": "6 Se at 2.41 Å [NiSe₆ octahedron, angles 85 to 95°]", "Pd1": "6 Se (2 at 2.51 and 4 at 2.52 Å) [PdSe₆ octahedron, angles 80 to 100°]", "Pd2": "6 Se (2 at 2.51 and 4 at 2.52 Å) [PdSe₆ octahedron, angles 80 to 100°]", "Se1": "3 Pd at 2.51 Å", "Se2": "1 Ni at 2.41 Å and 2 Pd at 2.52 Å", "Se3": "1 Ni at 2.41 Å and 2 Pd at 2.52 Å"}, "shortest_distances_of_other_pairs_Å": {"Ni–Pd": 3.7, "Pd–Pd": 3.7}, "lowest_mixture_of_other_formulas": [{"formula": "PdSe2", "space_group": "P-3m1", "share_of_atoms": 0.75, "formation_energy_eV_per_atom": -0.323, "structure_is_by_analogy": true}, {"formula": "NiSe2", "space_group": "Pa-3", "share_of_atoms": 0.25, "formation_energy_eV_per_atom": -0.346, "structure_is_from": "the Materials Project"}], "energy_above_that_mixture_meV_per_atom": 7}, "notes_on_the_results": {"notes": ["Through its 6 Se, Ni shares edges with 6 Pd. Through its 6 Se, each Pd shares edges with 2 Ni and 4 Pd.", "The strongest bonds, judged by their lengths, form layers, and the shortest contact between those is Se–Se at 3.13 Å.", "The formation energy is relative to ferromagnetic fcc Ni, fcc Pd (ferromagnetic in r²SCAN+rVV10, unlike the real metal; the moments lower that metal by about 10 meV per Pd atom) and trigonal Se.", "The PdSe₂ in the mixture lies 9 meV per atom below a measured form, which is in space group Pbca (COD 1539273).", "The relaxed crystal is itself among the listed phases, one from Alexandria.", "No lower state came from starting with parallel or opposed spins. The first, coarse run had moments, which died in the relaxation."]}, "run_times": {"relaxation_and_ground_state": ["The learned potential PET-OMat, first guess at the structure, which DFT may not use (12 atoms): 9 s on 4 vCPUs (AMD EPYC).", "r²SCAN+rVV10 single point (12 atoms, 36 k-points, spin-polarised): 21 s on 4 vCPUs (AMD EPYC).", "r²SCAN+rVV10 single point, 11 runs (light settings): from 5 s (12 atoms, 160 k-points) to 32 s (24 atoms, 96 k-points, spin-polarised) on 16 vCPUs (AMD EPYC), summing to 3.1 min.", "r²SCAN+rVV10 relaxation, 3 runs (12 atoms): from 37 s (384 k-points, 5 steps) to 40 s (175 k-points, spin-polarised, 7 steps) on 16 vCPUs (AMD EPYC), summing to 1.9 min.", "r²SCAN+rVV10 single point with band energies (12 atoms, 189 k-points, bands at 284 k-points): 31 s on 16 vCPUs (AMD EPYC).", "Together these used 90 vCPU-minutes."]}}